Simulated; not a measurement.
{"formula": "Rb2NpI5Cl", "space_group": "I4mm", "property": "effective masses", "method": {"name": "r²SCAN+rVV10 without spin–orbit coupling or phonons, as the bare bands' conductivity masses, averaged over each edge's carriers at 300 K", "program": "The DFT code and BoltzTraP2 26.3.1", "known_error": "We have no test on magnets or on bands as narrow as its electrons', whose masses depend strongly on the functional, and whose real carriers often hop as small polarons."}, "notes": ["A carrier's mass is the harmonic mean over directions.", "The distance to the next band is the least at one k-point, among the states within 0.1 eV of the edge.", "The moments are held in their order, which a real crystal may have lost at 300 K. Another order, even of nearly the same energy, can halve or double a heavy mass.", "Values are capped at 50 mₑ. A heavier mass is only rough, and the interpolation's noise can make it far too light.", "In reality an actinide's 5f bands are much changed by spin–orbit coupling and by correlation, which are left out, so the figures for any edge that is made of them are only a rough guide.", "The remaining notes are on the crystal's structure and ground state.", "A partly filled 5f shell has several states in r²SCAN, and a calculation can end in one that is up to 0.1 eV per atom above the lowest, with another gap and another ranking of the magnetic orders.", "The ground state's moments on neptunium are the spins alone, without the orbital moments that spin–orbit coupling brings. The real moments on neptunium, and their order, may be quite different, or they may vanish.", "r²SCAN puts the filled 5f levels of neptunium too high and the empty ones too low, so the real gap may be much wider than r²SCAN's, as it was by 1.5 to 2 eV in our tests of three dioxides.", "The ground state leaves out spin–orbit coupling, which may narrow its gap.", "r²SCAN+rVV10 can choose the wrong magnetic order, or give one to a crystal that really has none."], "structure": {"cell": {"a": 8.351, "c": 10.965}, "sites": [["Rb", "4b", 0, 0.5, 0], ["Np", "2a", 0, 0, 0.243], ["I", "2a", 0, 0, 0.5121], ["I", "8c", 0.2536, 0.2536, 0.2526], ["Cl", "2a", 0, 0, 0.0094]], "relaxed_in": "r²SCAN+rVV10", "starting_structure": "a calculated one from the Alexandria database"}, "values": {"electron_mass_mₑ": 6.0, "electron_masses_by_direction_mₑ": {"in the ab plane": 4.0, "along c": "over 50"}, "electron_density_of_states_mass_mₑ": 9.6, "effective_density_of_conduction_states_at_300_K_per_cm3": 7.5e+20, "distance_to_the_next_conduction_band_of_its_spin_eV": 0.0, "hole_mass_mₑ": 2.2, "hole_masses_by_direction_mₑ": {"in the ab plane": 2.6, "along c": 1.7}, "hole_density_of_states_mass_mₑ": 5.2, "effective_density_of_valence_states_at_300_K_per_cm3": 3e+20, "distance_to_the_next_valence_band_of_its_spin_eV": 0.0}, "ground_state": {"method": "r²SCAN+rVV10", "program": "dft", "energy_above_hull_meV_per_atom": 27, "magnetic_order": "antiferromagnetic"}, "notes_on_the_results": {"notes": ["Electrons: 4.04 mₑ in the ab plane and 190 along c, with a harmonic mean of 6.00. Their density-of-states mass, with all bands and valleys, is 9.61 mₑ. At the edge's own wavevector, the next band of its spin lies 0.13 eV higher. Among the states within 0.1 eV of the edge, that vertical distance falls to zero.", "The magnetic cell is twice as large as the crystal's primitive cell. That folds the bands, so the next band can be the same one, brought from another wavevector.", "The remaining notes are on the crystal's structure and ground state.", "The spins lie 8.0 Å or more apart and hardly couple, so they would be paramagnetic at all but the lowest temperatures."]}, "run_times": {"this_property": ["r²SCAN+rVV10 single point with band energies, 7 runs (18 atoms, 108 k-points, spin-polarised): from 2.2 min (bands at 1 k-point) to 22 min (bands at 320 k-points) on 16 vCPUs (Intel Xeon), summing to 62 min.", "BoltzTraP2, band interpolation and Boltzmann transport (18 atoms, 22 bands, 286 irreducible k-points): 6 s on 4 vCPUs (AMD EPYC).", "Together these used 17 vCPU-hours."]}}